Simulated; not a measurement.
{"formula": "PdAgAuIn", "space_group": "F-43m", "property": "plasma frequency and Fermi velocity", "method": {"name": "r²SCAN", "program": "The DFT code and BoltzTraP2 26.3.1", "known_error": "In our tests on 28 metals, its plasma frequencies missed the measured ones by 13% in the median and were mostly too high, most of all in the magnets Fe and FeSn, at 1.7 and 2.6 times the measured."}, "notes": ["BoltzTraP2 interpolated the bands from 104 irreducible k-points. The sums over the Fermi surface are at 300 K, without spin–orbit coupling. The plasma frequency is Drude's, unscreened. All electrons are taken to have one mean free path λ, which isn't calculated. Correlations that make electrons heavier are left out."], "structure": {"cell": {"a": 6.536}, "sites": [["Pd", "4a", 0, 0, 0], ["Ag", "4c", 0.25, 0.25, 0.25], ["Au", "4b", 0.5, 0.5, 0.5], ["In", "4d", 0.75, 0.75, 0.75]], "relaxed_in": "r²SCAN", "starting_structure": "a calculated one from the Open Quantum Materials Database"}, "values": {"plasma_frequency_eV": 8.29, "rms_fermi_velocity_1e5_m_per_s": 12.2, "resistivity_times_mean_free_path_1e-16_ohm_m2": 8.73}, "ground_state": {"method": "r²SCAN", "program": "dft", "energy_above_hull_meV_per_atom": 41, "magnetic_order": "none"}, "notes_on_the_results": {"notes": ["On their own k-mesh, these sums have 0.31 states per eV and atom at the Fermi level."]}, "run_times": {"this_property": ["r²SCAN single point with band energies, 3 runs (4 atoms, 9×9×9 k-mesh): from 13 s (bands at 45 k-points) to 36 s (bands at 320 k-points) on 4 vCPUs (Intel Xeon), summing to 67 s.", "BoltzTraP2, band interpolation and Boltzmann transport, 2 runs (4 atoms, 3 bands): 7 s (45 irreducible k-points) and 8 s (104 irreducible k-points) on 4 vCPUs (AMD EPYC).", "Together these used 5.5 vCPU-minutes."]}}